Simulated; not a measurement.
{"series": "the step H in the O vacancy + H on a nearby anion → the vacancy + H₂, in a cell of charge +2, at the O vacancy of amorphous Al₂O₃ in a stack of Al₂O₃ on cation-terminated In₀.₅Ga₀.₅As(001), by its depth at interface 1, the upper cation-terminated (001) face of In₀.₅Ga₀.₅As under Al₂O₃", "what_changes": "its depth, and with it the local bonds and strain, which differ from site to site", "about": "These values are gathered from the members' own records, and the series may have further members that aren't given here. A pair of members is compared in the methods that have both. The methods disagree on it if two put it in opposite orders, each by more than any stated margin, and it's otherwise too close to tell if one is within that margin. Signs are counted likewise. A percentage is null where the mean size is within the margin. Agreement between methods doesn't show that they're right.", "quantities": [{"quantity": "the barrier from the start, in eV", "methods_and_checks": ["Plane-wave PAW DFT, with waves that fade out about a cutoff of 510 eV and end at 561, the one k-point (¼, ¼, ¼) and 0.01 eV of Gaussian smearing. A learned potential proposed each route, and r²SCAN and HSE06 each relaxed its ends and its elastic band, unless a member's note says otherwise. The other hybrids are single points on HSE06's path, and the other functionals on r²SCAN's. Each member has its own lowest route, so the partner atoms can differ, as well as what the series changes. A route has a start and an end. Each is this route's own local minimum, with the reactants or the products side by side, and their lowest form can lie well under it. Against 10 measured activation energies of H₂'s reaction with dangling bonds and of the H's loss, with zero-point terms, HSE06 was 0.35 eV off on average (16% of their size). That missed our marks, but beat predicting no change between like cases. The others' mean misses were: HISS 0.36 eV (17%), r²SCAN 0.39 eV (18%). At the Si and Ge of a channel, its barriers counted from H₂ in the gas were on average 0.33 eV too low (21%), and its energies to free an H atom 0.48 eV too high (18%). Some of the measured barriers count from H₂ dissolved in the oxide, which could move that first error by 0.1 eV (6%) either way. Those are all in Si, SiGe, SiC or SiO₂, and no other material's, passivant's or step's energy was checked. On Al₂O₃ on cation-terminated In₀.₅Ga₀.₅As(001): The disorder of so small a cell leaves a built-in field of about 0.5 V/nm in the film, in HSE06, which shifts its levels with depth."], "members": [{"member": "at a depth of -0.1 Å (O106, which was bonded to one Al, one Ga and one In)", "note": "In r²SCAN another route's end, with the products placed otherwise, lies 0.31 eV under this one's, so the barrier from there is that much higher.", "HSE06": 1.51, "HISS": 1.67, "r²SCAN": 1.36}, {"member": "at a depth of 1.0 Å (O137, which was bonded to two Al)", "HSE06": 0.73, "HISS": 0.9, "r²SCAN": 0.6}, {"member": "at a depth of 2.0 Å (O184, which was bonded to two Al and one In)", "HSE06": 1.59, "HISS": 1.72, "r²SCAN": 1.5}, {"member": "at a depth of 5.8 Å (O131, which was bonded to three Al)", "HSE06": 0.48, "HISS": 0.45, "r²SCAN": 0.39}], "agreement": {"margin": 0.05, "all methods": {"on_each_member's_sign": {"agree": 4, "disagree": 0}, "on_each_pair's_order": {"agree": 5, "disagree": 0, "too_close_to_tell": 1}}, "HISS against HSE06": {"on_each_member's_sign": {"agree": 4, "disagree": 0}, "on_each_pair's_order": {"agree": 5, "disagree": 0, "too_close_to_tell": 1}, "mean_difference": 0.107, "mean_absolute_difference_as_percent_of_the_mean_size": 11.4, "mean_absolute_difference_in_changes_between_members_as_percent_of_their_mean_size": 15.3}, "r²SCAN against HSE06": {"on_each_member's_sign": {"agree": 4, "disagree": 0}, "on_each_pair's_order": {"agree": 6, "disagree": 0}, "mean_difference": -0.115, "mean_absolute_difference_as_percent_of_the_mean_size": 10.7, "mean_absolute_difference_in_changes_between_members_as_percent_of_their_mean_size": 5.4}}}, {"quantity": "the reverse barrier, in eV", "methods_and_checks": ["Plane-wave PAW DFT, with waves that fade out about a cutoff of 510 eV and end at 561, the one k-point (¼, ¼, ¼) and 0.01 eV of Gaussian smearing. A learned potential proposed each route, and r²SCAN and HSE06 each relaxed its ends and its elastic band, unless a member's note says otherwise. The other hybrids are single points on HSE06's path, and the other functionals on r²SCAN's. Each member has its own lowest route, so the partner atoms can differ, as well as what the series changes. A route has a start and an end. Each is this route's own local minimum, with the reactants or the products side by side, and their lowest form can lie well under it. Against 10 measured activation energies of H₂'s reaction with dangling bonds and of the H's loss, with zero-point terms, HSE06 was 0.35 eV off on average (16% of their size). That missed our marks, but beat predicting no change between like cases. The others' mean misses were: HISS 0.36 eV (17%), r²SCAN 0.39 eV (18%). At the Si and Ge of a channel, its barriers counted from H₂ in the gas were on average 0.33 eV too low (21%), and its energies to free an H atom 0.48 eV too high (18%). Some of the measured barriers count from H₂ dissolved in the oxide, which could move that first error by 0.1 eV (6%) either way. Those are all in Si, SiGe, SiC or SiO₂, and no other material's, passivant's or step's energy was checked. On Al₂O₃ on cation-terminated In₀.₅Ga₀.₅As(001): The disorder of so small a cell leaves a built-in field of about 0.5 V/nm in the film, in HSE06, which shifts its levels with depth."], "members": [{"member": "at a depth of -0.1 Å (O106, which was bonded to one Al, one Ga and one In)", "note": "In r²SCAN another route's end, with the products placed otherwise, lies 0.31 eV under this one's, so the barrier from there is that much higher.", "HSE06": 0.14, "HISS": 0.21, "r²SCAN": 0.12}, {"member": "at a depth of 1.0 Å (O137, which was bonded to two Al)", "HSE06": 0.32, "HISS": 0.39, "r²SCAN": 0.32}, {"member": "at a depth of 2.0 Å (O184, which was bonded to two Al and one In)", "HSE06": 0.95, "HISS": 0.96, "r²SCAN": 0.92}, {"member": "at a depth of 5.8 Å (O131, which was bonded to three Al)", "HSE06": 0.04, "HISS": 0.06, "r²SCAN": 0.04}], "agreement": {"margin": 0.05, "all methods": {"on_each_member's_sign": {"agree": 3, "disagree": 0, "too_close_to_tell": 1}, "on_each_pair's_order": {"agree": 6, "disagree": 0}}, "HISS against HSE06": {"on_each_member's_sign": {"agree": 3, "disagree": 0, "too_close_to_tell": 1}, "on_each_pair's_order": {"agree": 6, "disagree": 0}, "mean_difference": 0.0425, "mean_absolute_difference_as_percent_of_the_mean_size": 11.7, "mean_absolute_difference_in_changes_between_members_as_percent_of_their_mean_size": 7.9}, "r²SCAN against HSE06": {"on_each_member's_sign": {"agree": 3, "disagree": 0, "too_close_to_tell": 1}, "on_each_pair's_order": {"agree": 6, "disagree": 0}, "mean_difference": -0.0125, "mean_absolute_difference_as_percent_of_the_mean_size": 3.4, "mean_absolute_difference_in_changes_between_members_as_percent_of_their_mean_size": 3.8}}}, {"quantity": "the reaction energy, in eV", "methods_and_checks": ["Plane-wave PAW DFT, with waves that fade out about a cutoff of 510 eV and end at 561, the one k-point (¼, ¼, ¼) and 0.01 eV of Gaussian smearing. A learned potential proposed each route, and r²SCAN and HSE06 each relaxed its ends and its elastic band, unless a member's note says otherwise. The other hybrids are single points on HSE06's path, and the other functionals on r²SCAN's. Each member has its own lowest route, so the partner atoms can differ, as well as what the series changes. A route has a start and an end. Each is this route's own local minimum, with the reactants or the products side by side, and their lowest form can lie well under it. Against 10 measured activation energies of H₂'s reaction with dangling bonds and of the H's loss, with zero-point terms, HSE06 was 0.35 eV off on average (16% of their size). That missed our marks, but beat predicting no change between like cases. The others' mean misses were: HISS 0.36 eV (17%), r²SCAN 0.39 eV (18%). At the Si and Ge of a channel, its barriers counted from H₂ in the gas were on average 0.33 eV too low (21%), and its energies to free an H atom 0.48 eV too high (18%). Some of the measured barriers count from H₂ dissolved in the oxide, which could move that first error by 0.1 eV (6%) either way. Those are all in Si, SiGe, SiC or SiO₂, and no other material's, passivant's or step's energy was checked. On Al₂O₃ on cation-terminated In₀.₅Ga₀.₅As(001): The disorder of so small a cell leaves a built-in field of about 0.5 V/nm in the film, in HSE06, which shifts its levels with depth."], "members": [{"member": "at a depth of -0.1 Å (O106, which was bonded to one Al, one Ga and one In)", "note": "In r²SCAN another route's end, with the products placed otherwise, lies 0.31 eV under this one's, so the barrier from there is that much higher.", "HSE06": 1.36, "HISS": 1.46, "r²SCAN": 1.24}, {"member": "at a depth of 1.0 Å (O137, which was bonded to two Al)", "HSE06": 0.41, "HISS": 0.5, "r²SCAN": 0.28}, {"member": "at a depth of 2.0 Å (O184, which was bonded to two Al and one In)", "HSE06": 0.65, "HISS": 0.75, "r²SCAN": 0.58}, {"member": "at a depth of 5.8 Å (O131, which was bonded to three Al)", "HSE06": 0.44, "HISS": 0.4, "r²SCAN": 0.34}], "agreement": {"margin": 0.05, "all methods": {"on_each_member's_sign": {"agree": 4, "disagree": 0}, "on_each_pair's_order": {"agree": 5, "disagree": 1}}, "HISS against HSE06": {"on_each_member's_sign": {"agree": 4, "disagree": 0}, "on_each_pair's_order": {"agree": 5, "disagree": 0, "too_close_to_tell": 1}, "mean_difference": 0.0625, "mean_absolute_difference_as_percent_of_the_mean_size": 11.5, "mean_absolute_difference_in_changes_between_members_as_percent_of_their_mean_size": 14.1}, "r²SCAN against HSE06": {"on_each_member's_sign": {"agree": 4, "disagree": 0}, "on_each_pair's_order": {"agree": 5, "disagree": 0, "too_close_to_tell": 1}, "mean_difference": -0.105, "mean_absolute_difference_as_percent_of_the_mean_size": 14.7, "mean_absolute_difference_in_changes_between_members_as_percent_of_their_mean_size": 6.5}}}]}